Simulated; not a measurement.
{"formula": "Y2InSi", "space_group": "P2_1/m", "property": "electric field gradients and quadrupole couplings", "method": {"name": "r²SCAN", "program": "dft", "known_error": "In our tests on 74 crystals, 83 quadrupole couplings of various elements lay typically 10% from the measured ones, and within 25% four times in five, though small ones can be far off."}, "notes": ["The gradients are for atoms at rest. Vzz is the tensor's principal value of largest size. A coupling is the size of eQVzz/h, for the isotope's tabulated quadrupole moment Q (Stone, IAEA, INDC(NDS)-0833, 2021). A site's number counts its element's sites in the structure's order.", "Spin–orbit coupling is left out, which can move the gradients at and beside In. In our tests it moved some heavy elements' by next to nothing, and Bi's in Bi₂Se₃ by over half."], "caution": "Some of these results are doubtful; see the notes after them.", "structure": {"cell": {"a": 5.982, "b": 4.07, "c": 8.634, "beta": 107.54}, "sites": [["Y", "2e", 0.1899, 0.25, 0.4185], ["Y", "2e", 0.7253, 0.25, 0.9398], ["In", "2e", 0.6248, 0.25, 0.2905], ["Si", "2e", 0.1278, 0.25, 0.7936]], "relaxed_in": "r²SCAN", "starting_structure": "a guess, made by putting other elements into a known structure and scaling its cell"}, "values": {"sites": {"Y1": {"Vzz_1e21_V_per_m2": 1.71, "asymmetry": 0.97}, "Y2": {"Vzz_1e21_V_per_m2": 2.19, "asymmetry": 0.94}, "In": {"Vzz_1e21_V_per_m2": -11.7, "asymmetry": 0.94, "Vzz_axis": "at 87° to its shortest bond (to Si)", "isotope": "115In", "quadrupole_coupling_size_MHz": 219, "highest_NQR_line_MHz": 33.7}, "Si": {"Vzz_1e21_V_per_m2": -1.61, "asymmetry": 0.85}}}, "ground_state": {"method": "r²SCAN", "program": "dft", "energy_above_hull_meV_per_atom": 41, "magnetic_order": "none"}, "notes_on_the_results": {"notes": ["By Löwdin's projections, In's p orbital along the axis of Vzz holds 0.99 electrons, and the two across it 0.76 each on average. These counts move charge from anions to cations, so they compare only between sites with like neighbours, and to about 0.03 electron. In our tests such counts followed large changes of a gradient, but not always those of about 10%.", "At Y1, Y2 and Si, a coarser mesh of k-points may change the gradient by up to a quarter, or by 0.04 × 10²¹ V/m² where it is small.", "Where the asymmetry is near 1, Vzz's sign and axis say little."]}, "run_times": {"this_property": ["r²SCAN single point with electric field gradients, 2 runs (8 atoms): 13 s (968 k-points) and 19 s (1,960 k-points) on 16 vCPUs (AMD EPYC).", "r²SCAN single point (8 atoms, 420 k-points): 9 s on 16 vCPUs (AMD EPYC).", "Together these used 11 vCPU-minutes."]}}